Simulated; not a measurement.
{"formula": "Y4TiSi2O9F6", "space_group": "Cmcm", "property": "refractive index and optical absorption", "method": {"name": "r²SCAN by independent particles, moved to HSE06's gap, without excitons, local fields, phonons or spin–orbit coupling", "program": "dft", "known_error": "In our tests on 54 crystals with direct gaps over 1.2 eV, it missed the refractive index measured below the gap by 3% on average, while Abbe numbers were about a quarter too high, and absorption near the edge was often only half the measured."}, "notes": ["The onsets share the error of HSE06's gap. In our tests on 35 oxides of early transition metals to which it gave over 4 eV, HSE06's gap was always wider than the measured one, mostly an edge of absorption, by 1.0 eV on average.", "The remaining notes are on the crystal's structure and ground state.", "In a wide-gap oxide of Ti, V, Nb, Ta, Mo or W, the gap in r²SCAN is typically 0 to 15% below the measured edge of absorption, by our tests."], "values": {"refractive_index_at_long_wavelengths": 1.73, "electronic_permittivity": 2.99, "refractive_index_at_589_nm": 1.75, "refractive_index_at_589_nm_by_polarisation": {"along a": 1.76, "along b": 1.74, "along c": 1.75}, "birefringence_at_long_wavelengths": 0.019, "birefringence_at_589_nm": 0.022, "abbe_number": 45, "onset_of_direct_absorption_at_1_per_μm_eV": 5.22, "onset_above_band_gap_eV": 0.64, "onset_of_direct_absorption_at_10_per_μm_eV": 5.3, "direct_absorption_at_589_nm_per_μm": 0, "efficiency_of_an_ideal_solar_cell_0.5_μm_thick_by_direct_absorption_percent": 0.0}, "structure": {"cell": {"a": 14.89, "b": 10.583, "c": 7.05}, "sites": [["Y", "8g", 0.1301, 0.2071, 0.25], ["Y", "8g", 0.1462, 0.5645, 0.25], ["Ti", "4a", 0, 0, 0], ["Si", "8g", 0.157, 0.8797, 0.25], ["O", "4c", 0, 0.0631, 0.25], ["O", "8g", 0.2086, 0.0147, 0.25], ["O", "8g", 0.2189, 0.7533, 0.25], ["O", "16h", 0.0942, 0.1268, 0.5573], ["F", "4c", 0, 0.3042, 0.25], ["F", "4c", 0, 0.5898, 0.25], ["F", "16h", 0.1417, 0.3873, 0.0618]], "relaxed_in": "r²SCAN", "starting_structure": "a calculated one from the Materials Project"}, "ground_state": {"method": "r²SCAN", "program": "dft", "energy_above_hull_meV_per_atom": 0, "magnetic_order": "none"}, "notes_on_the_results": {"notes": ["Every transition is moved up by 1.29 eV, which makes the least direct gap 4.58 eV, as in HSE06. That is also its band gap.", "The transition across r²SCAN's least direct gap, at Γ, is weak: its Kane energy 2|p|²/m is 0.01 eV, as a mean over polarisations (0.00 along a, 0.04 along b and 0.00 along c). No transition at that point up to 3.0 eV higher has a mean Kane energy of 1 eV.", "Direct absorption that is under 1 per μm, but can still matter in a thick piece, begins at the least direct gap of 4.58 eV.", "Some polarisation reaches 1 per μm at 4.62 eV, and each has done so by 5.24 eV. But they don't all reach it at once until 5.40 eV. By axis, it is first reached at 5.24 eV along a, 4.62 eV along b and 5.19 eV along c.", "Up to 12 eV, the mean ε₂, smoothed, has peaks of 1.1 at 5.4 eV, 1.6 at 5.9 eV, 1.9 at 8.2 eV and 4.0 at 11.8 eV."]}, "run_times": {"this_property": ["HSE06 single point with band energies (44 atoms, 12 k-points, bands at 3 k-points): 36 s on 16 vCPUs (AMD EPYC).", "r²SCAN single point with independent-particle optics, 2 runs (44 atoms, 36 k-points): 14 s (1 k-point for the optics, 117 empty bands) and 4.4 min (173 empty bands) on 16 vCPUs (AMD EPYC).", "Together these used 84 vCPU-minutes."]}}